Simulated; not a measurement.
{"formula": "Ni3Pt2Cu3", "space_group": "Pmmm", "property": "relaxed structure and formation energy", "method": {"name": "r²SCAN", "program": "dft", "known_error": "On magnetic metals in our tests, it missed measured formation enthalpies by 0.08 eV per atom and volumes by 2% on average. Its competing phases and elements may have used any of our builds. Put on one zero, their energies agreed within 0.13 meV per atom in nine of ten, but about one magnetic run in fifty ended in another state."}, "notes": ["A learned potential took the relaxation's first steps, and DFT finished it. No distortion of lower symmetry was looked for, except any that an order of spins or orbitals brings, so the crystal may be unstable against one.", "The values with spin–orbit coupling rest on a further run, with no atom moved and the spins started along c. All the others leave it out.", "The hull is built from a list of measured and predicted phases of these elements, in the same method. Most of those were relaxed by a learned potential and then loosely by DFT, which in a few left the potential's cell as it was.", "In our tests the cohesive energies of 22 transition metals missed by 0.4 eV per atom on average, and a compound carries its elements' errors in proportion.", "The states at the Fermi level are averaged over about 0.1 eV.", "A label such as Ni1 counts that element's sites, in the structure's order.", "The formation energy is relative to ferromagnetic fcc Ni, fcc Pt and fcc Cu.", "Our list of phases has no other structure of this formula, so none was compared.", "r²SCAN can give a metal moments that are too large, or that the real one lacks, and can choose the wrong order."], "structure": {"cell": {"a": 3.66, "b": 3.632, "c": 7.336}, "sites": [["Ni", "1a", 0, 0, 0], ["Ni", "1c", 0, 0, 0.5], ["Ni", "1f", 0.5, 0.5, 0], ["Pt", "2s", 0.5, 0, 0.2475], ["Cu", "1h", 0.5, 0.5, 0.5], ["Cu", "2r", 0, 0.5, 0.2505]], "relaxed_in": "r²SCAN", "before_relaxation": {"source": "a calculated one from the Alexandria database", "space_group": "Pmmm", "cell": {"a": 3.693, "b": 3.702, "c": 7.363}, "sites": [["Ni", "1a", 0, 0, 0], ["Ni", "1c", 0, 0, 0.5], ["Ni", "1f", 0.5, 0.5, 0], ["Pt", "2s", 0.5, 0, 0.2476], ["Cu", "1h", 0.5, 0.5, 0.5], ["Cu", "2r", 0, 0.5, 0.249]]}}, "values": {"formation_energy_eV_per_atom": -0.073, "energy_above_hull_meV_per_atom": 51, "cohesive_energy_eV_per_atom": 4.7, "band_gap_eV": 0.0, "states_at_fermi_level_per_eV_per_atom": 0.74, "unenhanced_sommerfeld_coefficient_mJ_per_K2_per_mol_of_atoms": 1.74, "density_g_per_cm3": 12.89, "volume_Å3_per_atom": 12.19, "magnetic_order": "ferromagnetic", "kind_of_order_is_decided_in_this_method": true, "net_moment_μB_per_formula_unit": 2.61, "formation_energy_with_spin_orbit_eV_per_atom": -0.067, "band_gap_with_spin_orbit_eV": 0.0, "states_at_fermi_level_with_spin_orbit_per_eV_per_atom": 0.78, "dimensions_of_bonding": 3, "is_polar": false, "nearest_neighbours_Å": {"Ni–Pt": 2.57, "Ni–Cu": 2.58, "Pt–Cu": 2.58}, "neighbours": {"Ni1": "4 Pt at 2.58 Å, 4 Ni at 2.58 Å and 4 Cu at 2.58 Å [cuboctahedron]", "Ni2": "8 Cu at 2.58 Å and 4 Pt at 2.60 Å [cuboctahedron]", "Ni3": "4 Pt at 2.57 Å, 4 Ni at 2.58 Å and 4 Cu at 2.59 Å [cuboctahedron]", "Pt": "6 Ni (2 at 2.57, 2 at 2.58 and 2 at 2.60 Å) and 6 Cu (4 at 2.58 and 2 at 2.59 Å) [cuboctahedron]", "Cu1": "4 Ni at 2.58 Å, 4 Cu at 2.59 Å and 4 Pt at 2.59 Å [cuboctahedron]", "Cu2": "4 Pt at 2.58 Å, 6 Ni (4 at 2.58 and 2 at 2.59 Å) and 2 Cu at 2.59 Å [cuboctahedron]"}, "shortest_distances_of_other_pairs_Å": {"Pt–Pt": 3.63}, "lowest_mixture_of_other_formulas": [{"formula": "PtCu3", "space_group": "Pm-3m", "share_of_atoms": 0.5, "formation_energy_eV_per_atom": -0.158, "structure_is_from": "the Materials Project"}, {"formula": "Ni3Pt", "space_group": "Pm-3m", "share_of_atoms": 0.5, "formation_energy_eV_per_atom": -0.09, "structure_is_from": "the Materials Project"}], "energy_above_that_mixture_meV_per_atom": 51}, "run_times": {"relaxation_and_ground_state": ["The learned potential PET-OMat, first guess at the structure, which DFT may not use (8 atoms): 7 s on 4 vCPUs (Intel Xeon).", "r²SCAN single point, 9 runs (8 atoms): from 12 s (100 k-points, spin-polarised) to 26 s (448 k-points, spin-polarised, light settings) on 4 vCPUs (AMD EPYC), summing to 3.0 min.", "r²SCAN single point, 13 runs (spin-polarised): from 15 s (8 atoms, 896 k-points) to 2.5 min (16 atoms, 480 k-points) on 16 vCPUs (AMD EPYC), summing to 9.0 min.", "r²SCAN relaxation, 6 runs (spin-polarised): from 14 s (8 atoms, 392 k-points, 5 steps) to 4.2 min (16 atoms, 192 k-points, 6 steps) on 16 vCPUs, summing to 8.3 min.", "r²SCAN single point, 2 runs (16 atoms, 224 k-points, spin-polarised, light settings): 4.7 to 7.4 min each on 16 vCPUs.", "r²SCAN single point with band energies (8 atoms, 896 k-points, bands at 373 k-points, spin-polarised): 25 s on 16 vCPUs (AMD EPYC).", "r²SCAN single point with density of states (8 atoms, 216 k-points, 1,728-point k-mesh for the density of states, spin-polarised): 15 s on 16 vCPUs (AMD EPYC).", "r²SCAN+SOC single point with density of states (8 atoms, 216 k-points, 1,728-point k-mesh for the density of states): 52 s on 16 vCPUs (AMD EPYC).", "Together these used 8.5 vCPU-hours."]}}